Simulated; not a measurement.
{"formula": "ZnNiPdO4", "space_group": "Imma", "property": "relaxed structure and formation energy", "method": {"name": "r²SCAN+U (U = 2.4 eV on Ni)", "program": "dft", "known_error": "On oxides and halides with a U in our tests, it missed measured formation enthalpies by 0.03 eV per atom and volumes by 1% on average. Its competing phases and elements may have used any of our builds. Put on one zero, their energies agreed within 0.13 meV per atom in nine of ten, but about one magnetic run in fifty ended in another state."}, "notes": ["A learned potential took the relaxation's first steps, and DFT finished it. No distortion of lower symmetry was looked for, except any that an order of spins or orbitals brings, so the crystal may be unstable against one.", "The hull is built from a list of measured and predicted phases of these elements, in the same method. Most of those were relaxed by a learned potential and then loosely by DFT, which in a few left the potential's cell as it was.", "The energies of the metals with a U, and of O₂, F₂ and Cl₂, each have a shift that is fitted to measured formation enthalpies.", "A label such as O1 counts that element's sites, in the structure's order.", "Our list of phases has no other structure of this formula, so none was compared.", "Its gap is called direct or indirect in the zone of the magnetic cell, which is twice as large as the crystal's primitive cell and folds its bands.", "In our tests on oxides of divalent Mn or Ni, the gap in r²SCAN with a U was mostly too narrow, by up to 1.8 eV.", "r²SCAN+U can choose the wrong magnetic order, or give one to a crystal that really has none."], "caution": "Some of these results are doubtful; see the notes after them.", "values": {"formation_energy_eV_per_atom": -1.146, "energy_above_hull_meV_per_atom": 0, "band_gap_eV": 0.18, "gap_is_direct": true, "least_direct_gap_eV": 0.18, "density_g_per_cm3": 6.48, "volume_Å3_per_atom": 10.78, "magnetic_order": "antiferromagnetic", "kind_of_order_is_decided_in_this_method": true, "net_moment_μB_per_formula_unit": 0.0, "dimensions_of_bonding": 3, "is_polar": false, "nearest_neighbours_Å": {"Zn–O": 1.93, "Pd–O": 2.0, "Ni–O": 2.03}, "neighbours": {"Zn": "4 O (2 at 1.93 and 2 at 2.03 Å) [ZnO₄ tetrahedron, angles 103 to 115°]", "Ni": "6 O (4 at 2.03 and 2 at 2.10 Å) [NiO₆ octahedron, angles 84 to 96°]", "Pd": "6 O (2 at 2.00 and 4 at 2.02 Å) [PdO₆ octahedron, angles 83 to 97°]", "O1": "1 Zn at 1.93 Å, 1 Pd at 2.00 Å and 2 Ni at 2.03 Å", "O2": "2 Pd at 2.02 Å, 1 Zn at 2.03 Å and 1 Ni at 2.10 Å"}, "shortest_distances_of_other_pairs_Å": {"Ni–Ni": 2.93, "Ni–Pd": 2.99, "Pd–Pd": 3.02, "Zn–Pd": 3.39, "Zn–Zn": 3.44, "Zn–Ni": 3.47}, "lowest_mixture_of_other_formulas": [{"formula": "Zn2PdO4", "space_group": "P4_122", "share_of_atoms": 0.5, "formation_energy_eV_per_atom": -1.264, "structure_is_from": "Alexandria"}, {"formula": "NiPdO3", "space_group": "R-3", "share_of_atoms": 0.357, "formation_energy_eV_per_atom": -0.86, "structure_is_by_analogy": true}, {"formula": "NiO", "space_group": "Fm-3m", "share_of_atoms": 0.143, "formation_energy_eV_per_atom": -1.234, "structure_is_from": "the Materials Project"}], "energy_above_that_mixture_meV_per_atom": -30}, "structure": {"cell": {"a": 5.866, "b": 6.037, "c": 8.52}, "sites": [["Zn", "4e", 0, 0.25, 0.6442], ["Ni", "4c", 0.25, 0.25, 0.25], ["Pd", "4a", 0, 0, 0], ["O", "8h", 0, 0.0194, 0.2348], ["O", "8i", 0.2287, 0.25, 0.0036]], "relaxed_in": "r²SCAN+U (U = 2.4 eV on Ni)", "before_relaxation": {"source": "a calculated one from the Alexandria database", "space_group": "Imma", "cell": {"a": 5.942, "b": 6.121, "c": 8.636}, "sites": [["Zn", "4e", 0, 0.25, 0.6459], ["Ni", "4c", 0.25, 0.25, 0.25], ["Pd", "4a", 0, 0, 0], ["O", "8h", 0, 0.0214, 0.2354], ["O", "8i", 0.2294, 0.25, 0.0044]]}}, "notes_on_the_results": {"notes": ["Through its 4 O, Zn shares corners with 6 Ni and 6 Pd. Through its 6 O, Ni shares edges with 2 Ni and 4 Pd, and corners with 6 Zn. Through its 6 O, Pd shares edges with 4 Ni and 2 Pd, and corners with 6 Zn.", "The formation energy is relative to hcp Zn, Ni's fitted energy, fcc Pd (ferromagnetic in r²SCAN, unlike the real metal; the moments lower that metal by about 10 meV per Pd atom) and O₂'s fitted energy.", "The relaxed crystal is itself among the listed phases, one from Alexandria.", "Occupations of the d shells' natural orbitals, out of 1 for each spin, with U = 2.4 eV on Ni: Ni, majority 1.00 × 2, 0.99 × 3 and minority 1.00, 0.99 × 2, 0.17, 0.13.", "The electrons with a U may settle in several states, and this is the lowest that a search found in this cell."]}, "run_times": {"relaxation_and_ground_state": ["The learned potential PET-OMat, first guess at the structure, which DFT may not use (14 atoms): 9 s on 4 vCPUs (AMD EPYC).", "r²SCAN+U single point, 8 runs: from 12 s (14 atoms, 192 k-points, light settings) to 24 s (28 atoms, 24 k-points, spin-polarised, light settings) on 4 vCPUs (AMD EPYC), summing to 2.5 min.", "r²SCAN+U single point, 12 runs (spin-polarised): from 10 s (14 atoms, 192 k-points, light settings) to 32 s (28 atoms, 96 k-points, light settings) on 16 vCPUs (AMD EPYC), summing to 3.9 min.", "r²SCAN+U search for the lowest filling of the orbitals, 2 runs (spin-polarised, light settings): 20 s (14 atoms, 16 k-points) and 20 s (28 atoms, 8 k-points) on 4 vCPUs (AMD EPYC).", "r²SCAN+U relaxation (14 atoms, 288 k-points, spin-polarised, 5 steps): 18 s on 16 vCPUs (AMD EPYC).", "r²SCAN+U single point with band energies, 2 runs (28 atoms, 288 k-points, spin-polarised): 25 s (bands at 8 k-points) and 61 s (bands at 107 k-points) on 16 vCPUs (AMD EPYC).", "Together these used 1.7 vCPU-hours."]}}